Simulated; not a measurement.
{"series": "on amorphous InGaZnO₄ with 6.9 OH per nm²: MCl₄ binds at O–H and loses Cl as HCl", "what_changes": "the central atom M", "about": "These values are gathered from the members' own records, and the series may have further members that aren't given here. A pair of members is compared in the methods that have both. The methods disagree on it if two put it in opposite orders, each by more than any stated margin, and it's otherwise too close to tell if one is within that margin. Signs are counted likewise. A percentage is null where the mean size is within the margin. Agreement between methods doesn't show that they're right.", "quantities": [{"quantity": "the largest rise on the whole way from the reactants to the products, any desorption included, in eV", "methods_and_checks": ["Plane-wave PAW DFT on slabs in VASP 6.6.1, with no zero-point terms. A learned potential proposed the structures, r²SCAN+rVV10 converged them, and any other method is a single point on those. This sort of step missed our check against measurements. Against 4 measured apparent activation energies, of silanes with silica's OH and of water with Al–CH₃, with zero-point terms added, r²SCAN+rVV10 was off by 0.27 eV on average (31% of their mean size), and too low in 2. On the same structures the error was 0.26 eV (30%) in HSE06-D3(BJ), 0.28 eV (33%) in rev-vdW-DF2, 0.48 eV (56%) in RPBE. Of 5 differences over 0.3 eV between those cases, r²SCAN+rVV10 had the right sign in 3, and was off by 0.45 eV (55%) on average. One reference was measured in supercritical CO₂, and one is our slope through two measured rates. No barrier of a metal precursor, or on a nitride, was checked. As a rough test of energies, one molecule's ligand exchanges in r²SCAN+rVV10 released this share of a whole cycle's measured heat, which includes the film's condensation: 72% for Al₂O₃. These checks, and any counts of repeated searches, are from calculations in our DFT code, another code. On our DFT code's structures for 81 cases, VASP's barriers and energies differed from that code's by a mean 0.016 eV in r²SCAN+rVV10 (1.4% of their mean size), by 0.009 eV or less in HSE06-D3(BJ) and RPBE (under 1%), and by 0.031 eV in rev-vdW-DF2 (3%). In the 38 quickest of 64 cases that were repeated whole, r²SCAN+rVV10's values differed by a median 0.013 eV (1%). But three of those searches ended with another path or site, and had values up to fourfold, or 1.5 eV, apart. RPBE has no dispersion term, so can put a state that dispersion binds, as it does a large adsorbed molecule, far too high. The methods' agreement is therefore also counted without it."], "members": [{"member": "Si", "note": "Its value was withheld."}, {"member": "Sn", "note": "No saddle was found. Its own record lists a doubt. Its path starts with one bond already parted, for which no saddle was located. It lies at whichever site of one amorphous patch its own search chose, so a difference from another member can be that of their sites.", "r²SCAN+rVV10": 1.39, "HSE06-D3(BJ)": 1.33, "rev-vdW-DF2": 1.19, "RPBE": 0.62}, {"member": "Zr", "note": "Its own record lists a doubt. It lies at whichever site of one amorphous patch its own search chose, so a difference from another member can be that of their sites.", "r²SCAN+rVV10": 1.63, "HSE06-D3(BJ)": 1.67, "rev-vdW-DF2": 1.49, "RPBE": 0.97}], "agreement": {"margin": 0.03, "all methods but RPBE": {"on_each_member's_sign": {"agree": 2, "disagree": 0}, "on_each_pair's_order": {"agree": 1, "disagree": 0}}, "all methods": {"on_each_member's_sign": {"agree": 2, "disagree": 0}, "on_each_pair's_order": {"agree": 1, "disagree": 0}}, "HSE06-D3(BJ) against r²SCAN+rVV10": {"on_each_member's_sign": {"agree": 2, "disagree": 0}, "on_each_pair's_order": {"agree": 1, "disagree": 0}, "mean_difference": -0.01, "mean_absolute_difference_as_percent_of_the_mean_size": 3.3, "mean_absolute_difference_in_changes_between_members_as_percent_of_their_mean_size": 41.7}, "rev-vdW-DF2 against r²SCAN+rVV10": {"on_each_member's_sign": {"agree": 2, "disagree": 0}, "on_each_pair's_order": {"agree": 1, "disagree": 0}, "mean_difference": -0.17, "mean_absolute_difference_as_percent_of_the_mean_size": 11.3, "mean_absolute_difference_in_changes_between_members_as_percent_of_their_mean_size": 25.0}, "RPBE against r²SCAN+rVV10": {"on_each_member's_sign": {"agree": 2, "disagree": 0}, "on_each_pair's_order": {"agree": 1, "disagree": 0}, "mean_difference": -0.715, "mean_absolute_difference_as_percent_of_the_mean_size": 47.4, "mean_absolute_difference_in_changes_between_members_as_percent_of_their_mean_size": 45.8}}}, {"quantity": "the saddle's energy from the gas, in eV", "methods_and_checks": ["Plane-wave PAW DFT on slabs in VASP 6.6.1, with no zero-point terms. A learned potential proposed the structures, r²SCAN+rVV10 converged them, and any other method is a single point on those. This sort of step missed our check against measurements. Against 4 measured apparent activation energies, of silanes with silica's OH and of water with Al–CH₃, with zero-point terms added, r²SCAN+rVV10 was off by 0.27 eV on average (31% of their mean size), and too low in 2. On the same structures the error was 0.26 eV (30%) in HSE06-D3(BJ), 0.28 eV (33%) in rev-vdW-DF2, 0.48 eV (56%) in RPBE. Of 5 differences over 0.3 eV between those cases, r²SCAN+rVV10 had the right sign in 3, and was off by 0.45 eV (55%) on average. One reference was measured in supercritical CO₂, and one is our slope through two measured rates. No barrier of a metal precursor, or on a nitride, was checked. As a rough test of energies, one molecule's ligand exchanges in r²SCAN+rVV10 released this share of a whole cycle's measured heat, which includes the film's condensation: 72% for Al₂O₃. These checks, and any counts of repeated searches, are from calculations in our DFT code, another code. On our DFT code's structures for 81 cases, VASP's barriers and energies differed from that code's by a mean 0.016 eV in r²SCAN+rVV10 (1.4% of their mean size), by 0.009 eV or less in HSE06-D3(BJ) and RPBE (under 1%), and by 0.031 eV in rev-vdW-DF2 (3%). In the 38 quickest of 64 cases that were repeated whole, r²SCAN+rVV10's values differed by a median 0.013 eV (1%). But three of those searches ended with another path or site, and had values up to fourfold, or 1.5 eV, apart. RPBE has no dispersion term, so can put a state that dispersion binds, as it does a large adsorbed molecule, far too high. The methods' agreement is therefore also counted without it."], "members": [{"member": "Si", "note": "Its own record lists a doubt. It lies at whichever site of one amorphous patch its own search chose, so a difference from another member can be that of their sites.", "r²SCAN+rVV10": -0.32, "HSE06-D3(BJ)": -0.42, "rev-vdW-DF2": -0.29, "RPBE": 0.49}, {"member": "Sn", "note": "The path rises with no saddle."}, {"member": "Zr", "note": "Its own record lists a doubt. It lies at whichever site of one amorphous patch its own search chose, so a difference from another member can be that of their sites.", "r²SCAN+rVV10": -1.6, "HSE06-D3(BJ)": -1.71, "rev-vdW-DF2": -1.33, "RPBE": 0.01}], "agreement": {"margin": 0.03, "all methods but RPBE": {"on_each_member's_sign": {"agree": 2, "disagree": 0}, "on_each_pair's_order": {"agree": 1, "disagree": 0}}, "all methods": {"on_each_member's_sign": {"agree": 0, "disagree": 1, "too_close_to_tell": 1}, "on_each_pair's_order": {"agree": 1, "disagree": 0}}, "HSE06-D3(BJ) against r²SCAN+rVV10": {"on_each_member's_sign": {"agree": 2, "disagree": 0}, "on_each_pair's_order": {"agree": 1, "disagree": 0}, "mean_difference": -0.105, "mean_absolute_difference_as_percent_of_the_mean_size": 10.9, "mean_absolute_difference_in_changes_between_members_as_percent_of_their_mean_size": 0.8}, "rev-vdW-DF2 against r²SCAN+rVV10": {"on_each_member's_sign": {"agree": 2, "disagree": 0}, "on_each_pair's_order": {"agree": 1, "disagree": 0}, "mean_difference": 0.15, "mean_absolute_difference_as_percent_of_the_mean_size": 15.6, "mean_absolute_difference_in_changes_between_members_as_percent_of_their_mean_size": 18.8}, "RPBE against r²SCAN+rVV10": {"on_each_member's_sign": {"agree": 0, "disagree": 1, "too_close_to_tell": 1}, "on_each_pair's_order": {"agree": 1, "disagree": 0}, "mean_difference": 1.21, "mean_absolute_difference_as_percent_of_the_mean_size": 126.0, "mean_absolute_difference_in_changes_between_members_as_percent_of_their_mean_size": 62.5}}}, {"quantity": "the adsorption energy, in eV", "methods_and_checks": ["Plane-wave PAW DFT on slabs in VASP 6.6.1, with no zero-point terms. A learned potential proposed the structures, r²SCAN+rVV10 converged them, and any other method is a single point on those. This sort of step missed our check against measurements. Against 4 measured apparent activation energies, of silanes with silica's OH and of water with Al–CH₃, with zero-point terms added, r²SCAN+rVV10 was off by 0.27 eV on average (31% of their mean size), and too low in 2. On the same structures the error was 0.26 eV (30%) in HSE06-D3(BJ), 0.28 eV (33%) in rev-vdW-DF2, 0.48 eV (56%) in RPBE. Of 5 differences over 0.3 eV between those cases, r²SCAN+rVV10 had the right sign in 3, and was off by 0.45 eV (55%) on average. One reference was measured in supercritical CO₂, and one is our slope through two measured rates. No barrier of a metal precursor, or on a nitride, was checked. As a rough test of energies, one molecule's ligand exchanges in r²SCAN+rVV10 released this share of a whole cycle's measured heat, which includes the film's condensation: 72% for Al₂O₃. These checks, and any counts of repeated searches, are from calculations in our DFT code, another code. On our DFT code's structures for 81 cases, VASP's barriers and energies differed from that code's by a mean 0.016 eV in r²SCAN+rVV10 (1.4% of their mean size), by 0.009 eV or less in HSE06-D3(BJ) and RPBE (under 1%), and by 0.031 eV in rev-vdW-DF2 (3%). In the 38 quickest of 64 cases that were repeated whole, r²SCAN+rVV10's values differed by a median 0.013 eV (1%). But three of those searches ended with another path or site, and had values up to fourfold, or 1.5 eV, apart. RPBE has no dispersion term, so can put a state that dispersion binds, as it does a large adsorbed molecule, far too high. The methods' agreement is therefore also counted without it."], "members": [{"member": "Si", "note": "Its own record lists a doubt. It lies at whichever site of one amorphous patch its own search chose, so a difference from another member can be that of their sites.", "r²SCAN+rVV10": -1.25, "HSE06-D3(BJ)": -1.22, "rev-vdW-DF2": -0.91, "RPBE": 1.04}, {"member": "Sn", "note": "Its own record lists a doubt. Its path starts with one bond already parted, for which no saddle was located. It lies at whichever site of one amorphous patch its own search chose, so a difference from another member can be that of their sites.", "r²SCAN+rVV10": -2.13, "HSE06-D3(BJ)": -2.07, "rev-vdW-DF2": -1.69, "RPBE": -0.15}, {"member": "Zr", "note": "Its own record lists a doubt. In its adsorbed state a bond of the surface's own has already changed. It lies at whichever site of one amorphous patch its own search chose, so a difference from another member can be that of their sites.", "r²SCAN+rVV10": -2.96, "HSE06-D3(BJ)": -3.15, "rev-vdW-DF2": -2.6, "RPBE": -0.96}], "agreement": {"margin": 0.03, "all methods but RPBE": {"on_each_member's_sign": {"agree": 3, "disagree": 0}, "on_each_pair's_order": {"agree": 3, "disagree": 0}}, "all methods": {"on_each_member's_sign": {"agree": 2, "disagree": 1}, "on_each_pair's_order": {"agree": 3, "disagree": 0}}, "HSE06-D3(BJ) against r²SCAN+rVV10": {"on_each_member's_sign": {"agree": 3, "disagree": 0}, "on_each_pair's_order": {"agree": 3, "disagree": 0}, "mean_difference": -0.0333, "mean_absolute_difference_as_percent_of_the_mean_size": 4.4, "mean_absolute_difference_in_changes_between_members_as_percent_of_their_mean_size": 14.6}, "rev-vdW-DF2 against r²SCAN+rVV10": {"on_each_member's_sign": {"agree": 3, "disagree": 0}, "on_each_pair's_order": {"agree": 3, "disagree": 0}, "mean_difference": 0.38, "mean_absolute_difference_as_percent_of_the_mean_size": 18.0, "mean_absolute_difference_in_changes_between_members_as_percent_of_their_mean_size": 5.8}, "RPBE against r²SCAN+rVV10": {"on_each_member's_sign": {"agree": 2, "disagree": 1}, "on_each_pair's_order": {"agree": 3, "disagree": 0}, "mean_difference": 2.09, "mean_absolute_difference_as_percent_of_the_mean_size": 98.9, "mean_absolute_difference_in_changes_between_members_as_percent_of_their_mean_size": 18.1}}}, {"quantity": "the reaction energy, in eV", "methods_and_checks": ["Plane-wave PAW DFT on slabs in VASP 6.6.1, with no zero-point terms. A learned potential proposed the structures, r²SCAN+rVV10 converged them, and any other method is a single point on those. This sort of step missed our check against measurements. Against 4 measured apparent activation energies, of silanes with silica's OH and of water with Al–CH₃, with zero-point terms added, r²SCAN+rVV10 was off by 0.27 eV on average (31% of their mean size), and too low in 2. On the same structures the error was 0.26 eV (30%) in HSE06-D3(BJ), 0.28 eV (33%) in rev-vdW-DF2, 0.48 eV (56%) in RPBE. Of 5 differences over 0.3 eV between those cases, r²SCAN+rVV10 had the right sign in 3, and was off by 0.45 eV (55%) on average. One reference was measured in supercritical CO₂, and one is our slope through two measured rates. No barrier of a metal precursor, or on a nitride, was checked. As a rough test of energies, one molecule's ligand exchanges in r²SCAN+rVV10 released this share of a whole cycle's measured heat, which includes the film's condensation: 72% for Al₂O₃. These checks, and any counts of repeated searches, are from calculations in our DFT code, another code. On our DFT code's structures for 81 cases, VASP's barriers and energies differed from that code's by a mean 0.016 eV in r²SCAN+rVV10 (1.4% of their mean size), by 0.009 eV or less in HSE06-D3(BJ) and RPBE (under 1%), and by 0.031 eV in rev-vdW-DF2 (3%). In the 38 quickest of 64 cases that were repeated whole, r²SCAN+rVV10's values differed by a median 0.013 eV (1%). But three of those searches ended with another path or site, and had values up to fourfold, or 1.5 eV, apart. RPBE has no dispersion term, so can put a state that dispersion binds, as it does a large adsorbed molecule, far too high. The methods' agreement is therefore also counted without it."], "members": [{"member": "Si", "note": "Its own record lists a doubt. It lies at whichever site of one amorphous patch its own search chose, so a difference from another member can be that of their sites.", "r²SCAN+rVV10": -0.89, "HSE06-D3(BJ)": -1.05, "rev-vdW-DF2": -0.82, "RPBE": -0.4}, {"member": "Sn", "note": "Its own record lists a doubt. It lies at whichever site of one amorphous patch its own search chose, so a difference from another member can be that of their sites.", "r²SCAN+rVV10": -0.74, "HSE06-D3(BJ)": -0.74, "rev-vdW-DF2": -0.5, "RPBE": 0.47}, {"member": "Zr", "note": "Its own record lists a doubt. It lies at whichever site of one amorphous patch its own search chose, so a difference from another member can be that of their sites.", "r²SCAN+rVV10": -1.39, "HSE06-D3(BJ)": -1.54, "rev-vdW-DF2": -1.19, "RPBE": -0.31}], "agreement": {"margin": 0.03, "all methods but RPBE": {"on_each_member's_sign": {"agree": 3, "disagree": 0}, "on_each_pair's_order": {"agree": 3, "disagree": 0}}, "all methods": {"on_each_member's_sign": {"agree": 2, "disagree": 1}, "on_each_pair's_order": {"agree": 2, "disagree": 1}}, "HSE06-D3(BJ) against r²SCAN+rVV10": {"on_each_member's_sign": {"agree": 3, "disagree": 0}, "on_each_pair's_order": {"agree": 3, "disagree": 0}, "mean_difference": -0.103, "mean_absolute_difference_as_percent_of_the_mean_size": 10.3, "mean_absolute_difference_in_changes_between_members_as_percent_of_their_mean_size": 24.6}, "rev-vdW-DF2 against r²SCAN+rVV10": {"on_each_member's_sign": {"agree": 3, "disagree": 0}, "on_each_pair's_order": {"agree": 3, "disagree": 0}, "mean_difference": 0.17, "mean_absolute_difference_as_percent_of_the_mean_size": 16.9, "mean_absolute_difference_in_changes_between_members_as_percent_of_their_mean_size": 26.2}, "RPBE against r²SCAN+rVV10": {"on_each_member's_sign": {"agree": 2, "disagree": 1}, "on_each_pair's_order": {"agree": 2, "disagree": 1}, "mean_difference": 0.927, "mean_absolute_difference_as_percent_of_the_mean_size": 92.1, "mean_absolute_difference_in_changes_between_members_as_percent_of_their_mean_size": 110.8}}}]}